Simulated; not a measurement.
{"formula": "Mg2Cu2Ga3", "space_group": "C2/m", "property": "Bader charges", "method": {"name": "r²SCAN, with Bader's analysis of the density", "program": "our DFT code", "known_error": "In our tests on over 100 crystals, our DFT code's and VASP's mean charges of an element differed by 0.01 e in the median, and by about 0.3 e at most, in perchlorates, where our DFT code's match a calculation with all the electrons."}, "notes": ["A Bader charge is not an oxidation state: in a salt it's usually smaller, and in an alloy it also counts how the atoms share the space.", "Our own script averages the atoms' charges, and gives any maximum of the density on a bond between two like atoms of a non-metal or metalloid to those atoms.", "Electrons between the atoms, as in an electride, count as an atom's unless the density has a maximum there."], "structure": {"cell": {"a": 9.453, "b": 4.035, "c": 6.556, "beta": 115.99}, "sites": [["Mg", "4i", 0.348, 0, 0.2126], ["Cu", "4i", 0.3702, 0, 0.7998], ["Ga", "2a", 0, 0, 0], ["Ga", "4i", 0.1242, 0, 0.4502]], "relaxed_in": "r²SCAN", "starting_structure": "a calculated one from the Alexandria database"}, "values": {"mean_charges_e": {"Mg": 1.57, "Cu": -0.95, "Ga": -0.41}, "mean_basin_volumes_Å3": {"Mg": 6.7, "Cu": 19.3, "Ga": 20.1}}, "ground_state": {"method": "r²SCAN", "program": "our DFT code", "energy_above_hull_meV_per_atom": 33, "magnetic_order": "none"}, "run_times": {"this_property": ["Our DFT code, r²SCAN single point with Bader charges (7 atoms, 800 k-points): 13 s on 16 vCPUs (AMD EPYC)."]}}